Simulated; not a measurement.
{"fragment": "HCl", "formula": "HCl", "face": "β-Mo₂N(001)", "about": "Part of a network of reactions for the thermal atomic layer deposition of Mo2N on itself. The slab was cut from the crystal at rev-vdW-DF2's lattice (a = 4.244, c = 7.987 Å), and is 10.3 Å thick, with its lowest 67% of atoms held and Mo and N outermost. In rev-vdW-DF2 it had the lowest surface energy of 12 endings with the film's own formula, of 8 low-index faces that aren't polar, each in its smallest cell. In rev-vdW-DF2's tests of this slab with Cl, CO and an adatom, a finer k-mesh than the energies' moved an energy of adsorption by up to 0.03 eV (1.3%), a wider cell (where the site was the same) by 0.01 eV (0.4%), and more held layers by 0.01 eV (0.6%), where the percentages are of those energies' mean size. In rev-vdW-DF2 3.5% of the bulk crystal's phonon modes are imaginary, down to 125i cm⁻¹, so it may distort, though this slab didn't. By that functional's static energies this ending would take up more N wherever the film is stable, so a lone fragment here binds to a face that would probably be partly covered. Vibrations are taken on a rigid slab, so by the reduced mass the stretch of a bond to one of its N, other than H's, can be a quarter or more too low. The film is taken to be this form of the crystal, though it may grow in another, or be amorphous.", "method": "Plane-wave PAW DFT. rev-vdW-DF2 made the structures and vibrations, from starts that learned potentials proposed, and r²SCAN+rVV10, optB88-vdW and RPBE are single points on those structures. optB88-vdW is close kin to rev-vdW-DF2, so their agreement shows little, and RPBE has no dispersion, so it binds large fragments too weakly. A star marks what is adsorbed. Each fragment is alone in its cell on a clean face, where a film that grows is crowded and rough. Energies are electronic, with no zero-point energy unless they say so. The slab is Mo72N36, with its lowest 72 atoms held, in a cell of 1.08 nm² by 25 Å, with a dipole correction. Its k-mesh is 2×2 shifted for structures and 3×3 shifted for energies, which are extrapolated from a Gaussian smearing of 0.2 eV. Each energy had a search for lower electronic states. rev-vdW-DF2's also tested for a magnet, and the other methods have spin only where it found one. Free molecules and solids were relaxed in rev-vdW-DF2 too, in cells and meshes of their own, and each method has one cutoff for them and the slab. Atoms count as bonded within 1.22 times the sum of their covalent radii plus 0.1 Å, and hollows of different stacking aren't told apart. Wavenumbers are with the slab held still, so by the reduced mass the stretch of a bond to one of its atoms is too low, by up to about half where that atom is much the lighter.", "search": "The learned potential PET-MAD relaxed 32 starts, which were made by docking it at random sites. It then tried 16 changes to the lowest. Another learned potential relaxed 48 more starts. DFT relaxed 4 of the proposed structures.", "known_errors": ["Against 9 binding energies of H, O and small molecules on Ru, Rh and Ir, derived from measurements, the mean absolute error was 0.33 eV (29% of the mean size) in rev-vdW-DF2, 0.49 (43%) in r²SCAN+rVV10, 0.33 (29%) in optB88-vdW and 0.29 (25%) in RPBE. In rev-vdW-DF2, all of them were too strong. RPBE's error is mostly that of NH₃ and two alkanes, which it binds too weakly or not at all. In rev-vdW-DF2, 7 differences between them of over 0.2 eV (0.61 on average) were 25% off, and 100% had the right sign. So rev-vdW-DF2 missed our pass mark (0.2 eV and 25%, with differences under 50% off and 85% right in sign). Trends between faces are barely tested. No measured case had a halogen, a precursor or a large ligand, or was on Mo or a compound.", "A random 75 early fragments were searched again, about three times as hard and from another seed. In rev-vdW-DF2 that found a state over 0.1 eV lower (3% of a mean formation energy) in 6 of them, by at most 0.8 eV. The larger ones among them had had about 50 to 65 starts on PET-MAD, where later ones have 112."], "first_starts_that_became_something_else_on_PET-MAD": {"Cl* + H*": 27}, "adsorption_energy_eV": {"reaction": "HCl(g) → HCl*", "rev-vdW-DF2": -0.44, "r²SCAN+rVV10": -0.52, "optB88-vdW": -0.47, "RPBE": 0.04, "range": "0.56 eV, 152% of their mean size (0.08 eV without RPBE)", "signs": "differ, but only by RPBE's"}, "desorption": {"about": "Whole, by detailed balance with an ideal gas, assuming that every collision sticks with no barrier, on 15 sites a nm². It may react sooner. The adsorbate's atoms vibrate harmonically on a rigid slab, with imaginary modes and those under 50 cm⁻¹ raised to that, which understates the entropy of what is loosely bound.", "°C": [200, 300, 400], "rev-vdW-DF2_zero_point_change_on_adsorbing_eV": 0.03, "free_energy_of_adsorption_at_10_Pa_eV": {"rev-vdW-DF2": [0.53, 0.72, 0.92], "r²SCAN+rVV10": [0.45, 0.64, 0.83], "optB88-vdW": [0.51, 0.7, 0.89]}, "log10_rate_constant_per_s": {"rev-vdW-DF2": [9.8, 10.5, 10.9], "r²SCAN+rVV10": [8.9, 9.7, 10.3], "optB88-vdW": [9.5, 10.2, 10.7], "range": [0.9, 0.8, 0.6]}, "unbound_at_this_structure_or_too_weakly_bound_for_a_rate_in": ["RPBE"]}, "in_rev-vdW-DF2": {"bonded": "Cl to 1 Mo", "bonds_to_the_slab_Å": {"Cl1–Mo(s)": [2.69]}, "own_bonds_Å": {"Cl1–H2": 1.31}, "bader_charge_e": -0.0, "bader_charges_e": {"Cl1": -0.3, "H2": 0.3}, "work_function_eV": {"clean": 4.15, "with_it": 3.87}, "d_band_centre_of_the_bonded_atoms_when_clean_eV": -0.35, "largest_move_of_a_slab_atom_Å": 0.04, "wavenumbers_cm-1": "48 60 82 136 391 2601", "structure_Å": "Cl1 0.00 0.00 2.45; H2 0.92 0.93 2.40; Mo(s) -0.10 -0.10 -0.24"}, "doubts": ["Some of these results are doubtful; see the notes after them."], "notes_on_the_results": {"doubts": ["In DFT 3 of its 4 starts didn't stay whole, and the lowest of those became Cl* + H*, so this minimum may be a high and short-lived one, whose energy is no guide to how strongly the face binds it."]}, "run_times": ["a search for a fragment's poses with the learned potential PET-MAD (110 atoms): 307 s on 16 vCPUs (Intel Xeon).", "relaxations with a learned potential, and not DFT (110 atoms): 9 s on one shared H100.", "rev-vdW-DF2 relaxation of a slab, 5 runs (108 to 110 atoms): 56 to 516 s each on 16 vCPUs (AMD EPYC, Intel Xeon).", "rev-vdW-DF2 single point on a slab, with a search for lower electronic states, 3 runs (108 to 110 atoms): 35 to 506 s each on 16 vCPUs (AMD EPYC, Intel Xeon).", "r²SCAN+rVV10 single point on a slab, with a search for lower electronic states, 2 runs (108 to 110 atoms): 332 to 457 s each on 16 vCPUs (Intel Xeon).", "optB88-vdW single point on a slab, with a search for lower electronic states, 2 runs (108 to 110 atoms): 71 to 247 s each on 16 vCPUs (AMD EPYC, Intel Xeon).", "RPBE single point on a slab, with a search for lower electronic states, 2 runs (108 to 110 atoms): 113 to 180 s each on 16 vCPUs (Intel Xeon).", "rev-vdW-DF2 force constants of an adsorbate by finite differences in the DFT code (110 atoms): 326 s on 16 vCPUs (AMD EPYC)."]}